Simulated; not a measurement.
{"formula": "HAsTeO5", "space_group": "P2_1/c", "property": "electric field gradients and quadrupole couplings", "method": {"name": "r²SCAN+rVV10", "program": "dft", "known_error": "In our tests on 74 crystals, 83 quadrupole couplings of various elements lay typically 10% from the measured ones, and within 25% four times in five, though small ones can be far off."}, "notes": ["The gradients are for atoms at rest. Vzz is the tensor's principal value of largest size. A coupling is the size of eQVzz/h, for the isotope's tabulated quadrupole moment Q (Stone, IAEA, INDC(NDS)-0833, 2021). A site's number counts its element's sites in the structure's order.", "Spin–orbit coupling is left out, which can move the gradients at and beside Te. In our tests it moved some heavy elements' by next to nothing, and Bi's in Bi₂Se₃ by over half.", "Our tests had no ²H. Where water or a CH₃, NH₃ or NH₄ group turns, a measured coupling is an average, and can be far smaller.", "The remaining notes are on the crystal's structure and ground state.", "The gap in r²SCAN+rVV10 is typically 20 to 30% too narrow, by our tests."], "caution": "Some of these results are doubtful; see the notes after them.", "values": {"sites": {"H": {"Vzz_1e21_V_per_m2": 3.21, "asymmetry": 0.12, "isotope": "2H", "quadrupole_coupling_size_MHz": 0.222, "highest_NQR_line_MHz": 0.173}, "As": {"Vzz_1e21_V_per_m2": 6.22, "asymmetry": 0.37, "Vzz_axis": "along a", "isotope": "75As", "quadrupole_coupling_size_MHz": 46.8, "highest_NQR_line_MHz": 23.9}, "Te": {"Vzz_1e21_V_per_m2": -55.6, "asymmetry": 0.16}, "O1": {"Vzz_1e21_V_per_m2": 13.8, "asymmetry": 0.99, "isotope": "17O", "quadrupole_coupling_size_MHz": 8.53, "highest_NQR_line_MHz": 2.26}, "O2": {"Vzz_1e21_V_per_m2": 14.0, "asymmetry": 0.43, "isotope": "17O", "quadrupole_coupling_size_MHz": 8.64, "highest_NQR_line_MHz": 2.51}, "O3": {"Vzz_1e21_V_per_m2": 14.7, "asymmetry": 0.37, "isotope": "17O", "quadrupole_coupling_size_MHz": 9.09, "highest_NQR_line_MHz": 2.66}, "O4": {"Vzz_1e21_V_per_m2": 13.7, "asymmetry": 0.51, "isotope": "17O", "quadrupole_coupling_size_MHz": 8.47, "highest_NQR_line_MHz": 2.43}, "O5": {"Vzz_1e21_V_per_m2": 11.6, "asymmetry": 0.79, "isotope": "17O", "quadrupole_coupling_size_MHz": 7.21, "highest_NQR_line_MHz": 1.97}}}, "structure": {"cell": {"a": 7.259, "b": 5.995, "c": 9.368, "beta": 102.77}, "sites": [["H", "4e", 0.0668, 0.1684, 0.1715], ["As", "4e", 0.1988, 0.132, 0.4137], ["Te", "4e", 0.3776, 0.6246, 0.5895], ["O", "4e", 0.0205, 0.1292, 0.26], ["O", "4e", 0.1747, 0.148, 0.0203], ["O", "4e", 0.1865, 0.6052, 0.0055], ["O", "4e", 0.4058, 0.1451, 0.3553], ["O", "4e", 0.4188, 0.616, 0.3942]], "relaxed_in": "r²SCAN+rVV10", "starting_structure": "a calculated one from the Materials Project"}, "ground_state": {"method": "r²SCAN+rVV10", "program": "dft", "energy_above_hull_meV_per_atom": 6, "magnetic_order": "none"}, "notes_on_the_results": {"notes": ["By Löwdin's projections, As's p orbital along the axis of Vzz holds 0.63 electrons, and the two across it 0.66 each on average. These counts move charge from anions to cations, so they compare only between sites with like neighbours, and to about 0.03 electron. In our tests an imbalance of under 0.2 electron followed the gradient poorly.", "Where the asymmetry is near 1, Vzz's sign and axis say little.", "The remaining notes are on the crystal's structure and ground state.", "The crystal lies 6 meV per atom above another structure of this formula, one from the Materials Project in space group P2_1/c too, whose strongest bonds, judged by their lengths, form layers."]}, "run_times": {"this_property": ["r²SCAN+rVV10 single point with electric field gradients (32 atoms, 96 k-points): 15 s on 16 vCPUs (AMD EPYC).", "r²SCAN+rVV10 single point (32 atoms, 96 k-points): 26 s on 16 vCPUs (AMD EPYC).", "Together these used 11 vCPU-minutes."]}}